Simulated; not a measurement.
{"property": "adsorption energy", "adsorbate": "C4F8", "adsorbate_name": "octafluorocyclobutane", "adsorbate_formula": "C4F8", "surface": "bare wurtzite ZnO(10-10)", "series": ["Adsorption of the fluorocarbons on bare wurtzite ZnO(10-10), changing the carbon frame", "Adsorption of C4F8 on the bare nonpolar faces of hexagonal semiconductors, changing the compound", "Adsorption of C4F8 on bare oxides, changing the oxide", "Adsorption of C4F8 on wurtzite ZnO(10-10), changing how the surface is ended"], "definition": "The energy of the slab with one adsorbate, less those of the relaxed clean slab and the free adsorbate, so that a negative one means binding. It has no zero-point, thermal or spin–orbit term.", "method": "Plane-wave PAW DFT, with a dipole correction and Gaussian smearing of 0.01 eV, extrapolated to none. r²SCAN+rVV10 relaxed the slabs at a cutoff of 570 eV with the Γ point. rev-vdW-DF2, RPBE-D3, HSE06-D3 and ωB97M-V are self-consistent single points on those structures, at 510 eV (570 for ωB97M-V). D3 is the dftd3 library's, with zero damping for RPBE and Becke–Johnson damping for HSE06. The free adsorbate is in a box, at Γ, relaxed from a conformer that the learned potential OrbMol chose. The DFT code's cutoffs are the middle of a smooth edge, and its single points have its search for lower electronic states. The slab's runs have no spin, and that with the adsorbate was tested for a magnetic state.", "slab": "The slab was cut from the bulk crystal, with 4 bilayers, of which the lowest 2 are held. Its back is bare and relaxed. Its cell has 64 Zn and 64 O, and one adsorbate on one side, which is 0.75 per nm².", "search": "The learned potential PET-MAD with D3 and another learned potential proposed poses from 240 starts and 48 further moves. DFT took a few steps in 10 trials, and went on to relax 4. The search was for the whole molecule, and didn't look for its reactions, whose products may lie much lower. Starts were put in contact, so a barrier may lie between the gas and a structure here.", "known_errors": "Against 25 measured energies of small molecules on bare MgO, TiO₂ and ZnO, r²SCAN+rVV10 passed our check. It missed them by 0.12 eV on average (20% of their mean), always binding too strongly, and changes between like cases by 0.08 eV (23%). The other methods' errors in the energies were 9% in rev-vdW-DF2, 17% in RPBE-D3, 24% in HSE06-D3 and 19% in ωB97M-V. None of those adsorbates had F, so this case counts as unchecked. In 76 adsorptions of molecules on silicon and, less often, its oxide and nitride, mostly weak ones, the mean differences from our values corrected to CCSD(T) were 8% (0.05 eV) for r²SCAN+rVV10, 10% for rev-vdW-DF2, 12% for ωB97M-V, 15% for RPBE-D3 and 17% for HSE06-D3. In 70 random cases, two searches that were at least as thorough as this one differed by over 0.05 eV in five (by up to 1.2 eV, or about 50%), and in a sixth only one of them found a minimum with the molecule whole. So a lower structure is missed in a few per cent or more. In 25 cases, 1.3 to 2 times the area moved the energy by 0.02 eV on average (1%), and 0.19 at most. In 27 cases on nine crystalline faces, a slab half as thick again moved it by 0.01 eV on average (1%) and 0.08 at most, but on rutile TiO₂(110) the thickness moved it by up to 0.3 eV (12%).", "adsorption_energy_eV": {"r²SCAN+rVV10": -0.59, "rev-vdW-DF2": -0.38, "RPBE-D3": -0.34, "HSE06-D3": -0.44, "ωB97M-V": -0.58}, "agreement": "The 5 functionals agree on the sign. They span 0.25 eV, or 42% of r²SCAN+rVV10's value.", "log10_of_the_desorption_rate_per_s": {"about": "Only an estimate, which takes the binding energy for the barrier. Its prefactor of 1e16 per second is assumed, and could be off by two or three powers of ten. Each 0.1 eV of error in the energy is about another, and r²SCAN+rVV10 mostly binds too strongly, so the true rate is probably higher, and may lie outside the range. A reaction may come first.", "150 °C": {"r²SCAN+rVV10": 9, "range_over_the_functionals": [9, 12]}, "300 °C": {"r²SCAN+rVV10": 11, "range_over_the_functionals": [11, 13]}}, "in_r²SCAN+rVV10": {"geometry": {"about": "A bond here is a distance within 0.4 Å of the sum of two covalent radii, or 0.3 Å with H.", "binding": "No atom of it is within bonding distance of the surface, and it has no ordinary hydrogen bond.", "pair_that_comes_nearest_to_a_bond_ang": {"adsorbate F to surface Zn": 2.8}, "height_of_its_lowest_F_over_the_outermost_O_ang": 1.83, "its_most_changed_bonds_free_and_adsorbed_ang": {"C–F": [[1.331, 1.347], [1.34, 1.329], [1.34, 1.347], [1.331, 1.326]]}, "largest_move_in_the_slab_but_for_H_ang": {"Zn": 0.05}, "shortest_distance_to_its_periodic_images_ang": 7.47}, "parts_of_the_energy_eV": {"straining_the_slab": 0.01, "straining_the_adsorbate": 0.02, "joining_the_two_in_those_shapes": -0.62}, "rVV10's_term_within_the_whole_eV": -0.33, "bader_charges_e": {"net_on_the_adsorbate's_atoms": -0.05}, "dipole_of_the_free_adsorbate_debye": 0.0, "shift_of_the_vacuum_level_on_adsorption_eV": -0.1, "structure": {"about": "In Å, from the slab's nearest atom, with z along the outward normal.", "cell_ang": [[12.903, 0.0, 0.0], [0.0, 10.392, 0.0], [0.0, 0.0, 30.0]], "adsorbate": ["F 1.37 -3.62 2.83", "C 0.90 -2.40 3.05", "F 1.50 -1.50 2.25", "C 0.95 -1.95 4.56", "F 1.23 -2.97 5.39", "F 1.74 -0.91 4.82", "C -0.59 -1.63 4.50", "F -0.84 -0.31 4.51", "F -1.33 -2.25 5.42", "C -0.66 -2.25 3.06", "F -1.32 -3.40 3.02", "F -1.15 -1.39 2.14"], "nearest_atoms_of_the_slab": ["Zn 0.00 0.00 0.00", "O 0.00 -3.34 0.31", "O -1.61 -0.79 -0.68", "O 1.61 -0.79 -0.67", "Zn -1.61 -2.75 -0.53", "Zn 1.62 -2.75 -0.53", "O 3.23 -3.36 0.30", "Zn 3.22 0.02 -0.03", "O -3.22 -3.36 0.31", "Zn -3.22 0.03 -0.04", "Zn 0.00 -5.16 -0.03", "Zn 3.23 -5.17 -0.04", "O 0.00 1.82 0.32"]}}, "orbital_levels_from_the_vacuum_eV": {"about": "A thin slab's edges differ from a thick crystal's, and may be those of either face. An empty level within 1.2 eV of the vacuum is left out.", "r²SCAN+rVV10": {"clean_slab_over_the_whole_zone": {"highest_filled": -5.9, "lowest_empty": -4.64}, "free_adsorbate": {"highest_filled": -8.22, "lowest_empty": -1.9}, "with_the_adsorbate_on_the_mesh": {"highest_filled": -5.81, "lowest_empty": -4.54, "shares_of_those_on_the_adsorbate": [0.0, 0.01]}}, "HSE06": {"clean_slab_over_the_whole_zone": {"highest_filled": -6.7, "lowest_empty": -4.16}, "free_adsorbate": {"highest_filled": -9.23, "lowest_empty": -1.52}, "with_the_adsorbate_on_the_mesh": {"highest_filled": -6.63, "lowest_empty": -4.07, "shares_of_those_on_the_adsorbate": [0.0, 0.01]}}}, "runs_below": "They are those on the slab with its adsorbate, and any that ran out of memory. The references' had like inputs, and are left out with their warnings. The first steps were stopped after six on purpose, which the DFT code can call a failure.", "run_times": ["relaxations with a learned potential, and not DFT (140 atoms): 33 s on one shared H100.", "search for poses with the learned potential PET-MAD-S 1.6.0 and D3 (140 atoms): 1,424 s on 16 vCPUs (AMD EPYC).", "r²SCAN+rVV10 first steps from several poses in the DFT code, 3 runs (140 atoms): 351 to 659 s each on 8 vCPUs (AMD EPYC, Intel Xeon).", "r²SCAN+rVV10 relaxation, 4 runs (140 atoms): 42 to 404 s each on 8 vCPUs (AMD EPYC, Intel Xeon).", "r²SCAN+rVV10 single point, 2 runs (140 atoms): 142 to 264 s each on 8 vCPUs (AMD EPYC).", "rev-vdW-DF2 and RPBE single points (140 atoms): 66 s on 8 vCPUs (AMD EPYC).", "HSE06 single point (140 atoms): 1,200 s on 8 vCPUs (Intel Xeon).", "ωB97M-V single point (140 atoms): 1,667 s on 8 vCPUs (Intel Xeon)."]}